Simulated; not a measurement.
{"formula": "Tl2ZrSeS2", "space_group": "P2_1/m", "property": "orbital make-up of the electronic states", "method": {"name": "r²SCAN+rVV10, with Löwdin's projections of the states", "program": "our DFT code", "known_error": "In our tests on 61 crystals, our DFT code and VASP agreed within 0.05 eV on a centre and 1 point on a share nine times in ten, but another choice of orbitals often changes a share by 10 to 60% of itself, and typically moves a centre by 0.1 eV, or by 0.3 for an early metal's d and 0.7 for a metal's p."}, "notes": ["Our DFT code projects the states on free atoms' orbitals, made orthogonal by Löwdin's method, and our own script averages over energy, so counts and shares are approximate.", "A shell's centre is the mean energy of the middle 80% of its filled states, over all its element's atoms, and its marks are the means around their 10% and 90% points. Its count includes its share of the bonds, so a formally empty shell has one too.", "Energies are from the valence-band top, and states are counted down to −17 eV. A shell may have gaps between its marks, so its centre is a mean and needn't be a level. Weight in a distant band can pull a mark far out, and the centre too.", "The shares of the highest filled and the lowest empty state are means over any states that are degenerate with them. Those within 0.3 eV can differ, since a flatter band nearby can outweigh that state.", "The rest of the states lies in shells that aren't named, such as most elements' outer s, or in no orbital, as between the atoms. Most metals' empty p shells aren't projected on, so their neighbours' counts and shares take in part of that weight.", "These states are calculated without spin–orbit coupling, which would split Se 4p and Tl 6p.", "The remaining notes are on the crystal's structure and ground state.", "Without spin–orbit coupling, a narrow gap in r²SCAN+rVV10 of a compound of Sb, Te, Hg or Tl can be too wide as well as too narrow."], "values": {"filled_shells": {"Tl 6s": {"electrons_per_atom": 1.8, "centre_eV": -4.77, "lower_mark_eV": -6.6, "upper_mark_eV": -1.3}, "Tl 6p": {"electrons_per_atom": 1.0, "centre_eV": null, "lower_mark_eV": null, "upper_mark_eV": -1.4}, "Zr 4d": {"electrons_per_atom": 2.6, "centre_eV": null, "lower_mark_eV": null, "upper_mark_eV": -1.4}, "Se 4p": {"electrons_per_atom": 4.5, "centre_eV": -2.28, "lower_mark_eV": -5.2, "upper_mark_eV": -0.9}, "S 3p": {"electrons_per_atom": 4.7, "centre_eV": -3.08, "lower_mark_eV": -4.9, "upper_mark_eV": -1.4}}, "shares_within_0.3_eV_of_the_valence_band_top_percent": {"S 3p": 42, "Se 4p": 28, "Tl 6s": 18, "Tl 6p": 5, "Zr 4d": 5, "the rest": 2}, "shares_within_0.3_eV_of_the_conduction_band_bottom_percent": {"Zr 4d": 65, "Tl 6p": 13, "S 3p": 11, "Se 4p": 2, "Tl 6s": 1, "the rest": 8}, "shares_of_the_highest_filled_state_percent": {"S 3p": 47, "Se 4p": 25, "Tl 6s": 19, "Tl 6p": 4, "Zr 4d": 3, "the rest": 2}, "shares_of_the_lowest_empty_state_percent": {"Zr 4d": 76, "S 3p": 11, "Tl 6p": 4, "Se 4p": 1, "Tl 6s": 1, "the rest": 8}}, "structure": {"cell": {"a": 7.915, "b": 3.795, "c": 10.519, "beta": 97.72}, "sites": [["Tl", "2e", 0.0673, 0.25, 0.1526], ["Tl", "2e", 0.74, 0.25, 0.5029], ["Zr", "2e", 0.4185, 0.25, 0.8396], ["Se", "2e", 0.1259, 0.25, 0.6882], ["S", "2e", 0.4509, 0.25, 0.2786], ["S", "2e", 0.6876, 0.25, 0.0179]], "relaxed_in": "r²SCAN+rVV10", "starting_structure": "a calculated one, made by putting other elements into a structure from the Materials Project or the Crystallography Open Database and relaxing it with the learned potential PET-OMat"}, "ground_state": {"method": "r²SCAN+rVV10", "program": "our DFT code", "energy_above_hull_meV_per_atom": 0, "magnetic_order": "none"}, "notes_on_the_results": {"notes": ["Part of Tl 6p lies far down, among the s bands, which pull its lower mark down to −12.9 eV, and can pull its centre too, which comes out at −4.95 eV, so neither is given as a value.", "Part of Zr 4d lies far down, among the s bands, which pull its lower mark down to −10.4 eV, and can pull its centre too, which comes out at −3.74 eV, so neither is given as a value."]}, "run_times": {"this_property": ["Our DFT code, r²SCAN+rVV10 single point with density of states (12 atoms, 96 k-points, 630-point k-mesh for the density of states): 23 s on 16 vCPUs (AMD EPYC)."]}}